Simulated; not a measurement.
{"material": "amorphous Ta₅₃Ti₂₈Nb₁₁Si₈ oxide", "nominal_atomic_percent": {"Nb": 3.31, "O": 69.88, "Si": 2.41, "Ta": 15.96, "Ti": 8.43}, "how_its_cells_were_made": "The learned potential PET-MAD-S 1.6 cooled 6 melts of about 100 atoms (starting temperature 3800 to 4500 K) at 83 to 99 K/ps, with its pressure corrected to DFT's, to 45% of their starting temperature, and then to 300 K in a few ps. VASP, in r²SCAN+rVV10 without spin, then relaxed each glass's atoms and volume at 0 K. Springs kept the hot anions from pairing. So fast a quench leaves more disorder than a real glass has, and the composition may really crystallise or unmix.", "cell": "Number 4 of 6. One cell's values scatter about the glass's.", "atoms_in_the_cell": {"Nb": 3, "O": 67, "Si": 3, "Ta": 15, "Ti": 8}, "structure": {"method": "A learned potential's quench, last relaxed in r²SCAN+rVV10 by our DFT code.", "cubic_cell_side_angstrom": 10.7, "positions_angstrom": {"Nb": [[8.96, 6.66, 1.17], [5.93, 3.69, 7.22], [9.95, 7.9, 9.28]], "O": [[3.92, 0.66, 4.78], [8.04, 1.16, 1.93], [1.22, 5.18, 6.41], [1.61, 10.27, 3.12], [4.75, 7.23, 1.77], [8.21, 7.92, 5.75], [8.19, 8.53, 0.59], [2.45, 3.09, 6.49], [3.6, 1.28, 1.99], [7.03, 3.26, 8.87], [1.07, 0.47, 5.87], [1.64, 7.66, 2.53], [3.48, 10.47, 7.08], [9.95, 4.5, 7.87], [5.84, 1.65, 3.23], [8.98, 6.18, 9.85], [8.66, 5.44, 5.13], [0.3, 1.76, 8.17], [9.11, 1.01, 4.44], [8.35, 0.93, 9.73], [6.79, 10.32, 0.42], [1.82, 8.67, 5.93], [0.5, 7.28, 8.03], [10.54, 1.32, 0.32], [10.52, 7.65, 0.47], [8.34, 8.26, 8.44], [4.05, 8.57, 3.88], [4.06, 3.89, 0.18], [1.78, 4.26, 9.12], [0.59, 4.85, 3.85], [0.56, 5.13, 0.69], [8.95, 4.71, 1.64], [3.58, 6.19, 10.26], [6.96, 6.61, 1.24], [4.61, 4.73, 7.75], [5.99, 9.72, 5.42], [9.43, 6.7, 2.97], [6.0, 7.18, 7.27], [5.51, 8.06, 9.85], [3.32, 7.05, 7.76], [3.88, 3.79, 4.16], [7.4, 5.08, 7.4], [1.67, 9.92, 0.32], [5.99, 5.49, 9.89], [5.73, 2.31, 5.66], [1.27, 9.92, 8.2], [6.09, 4.7, 5.36], [10.02, 2.76, 2.68], [1.77, 3.05, 0.82], [10.64, 2.99, 5.81], [5.31, 1.84, 7.91], [1.7, 2.46, 3.85], [9.93, 9.91, 1.95], [2.61, 1.35, 9.64], [2.78, 6.18, 4.84], [7.89, 3.28, 3.75], [10.02, 9.78, 9.82], [9.32, 10.2, 6.82], [8.36, 1.93, 7.06], [6.09, 7.18, 4.4], [6.57, 10.53, 7.6], [6.43, 9.36, 2.83], [5.8, 4.36, 2.26], [4.57, 9.72, 1.22], [9.36, 3.45, 10.14], [3.2, 5.42, 1.99], [5.31, 1.67, 0.21]], "Si": [[8.68, 1.94, 3.19], [1.92, 10.1, 6.73], [5.67, 8.75, 4.13]], "Ta": [[0.98, 0.42, 9.67], [7.08, 6.42, 5.88], [9.46, 4.83, 3.6], [9.95, 1.27, 6.14], [5.73, 3.41, 3.92], [0.91, 3.54, 7.66], [2.1, 4.01, 4.86], [5.05, 0.54, 6.38], [3.2, 7.01, 3.13], [5.11, 5.48, 0.88], [10.51, 3.33, 0.86], [5.57, 0.55, 1.67], [1.91, 6.94, 6.69], [8.77, 10.52, 0.56], [6.12, 8.46, 0.85]], "Ti": [[8.53, 4.58, 8.88], [7.27, 1.43, 8.45], [2.63, 0.96, 3.59], [4.96, 6.6, 8.77], [3.49, 2.16, 0.32], [7.85, 9.23, 6.96], [2.31, 4.9, 0.16], [0.91, 9.26, 1.81]]}}, "density": {"method": "The volume that VASP's r²SCAN+rVV10 gave after the learned potential's quench.", "known_error": "It was 4% from the measured density (root mean square) in 45 oxide glasses and dense films.", "g_per_cm3": 6.14}, "thermal_conductivity": {"method": "Calculated by the harmonic theory of Allen and Feldman, in r²SCAN+rVV10 without spin, by our plane-wave PAW DFT code. That relaxed the cell's atoms again at its volume, to 0.003 eV/Å, and found its force constants by perturbation theory, at 500 eV and Γ. They were interpolated to 4×4×4 wavevectors, with the long-ranged forces of the Born charges. A mode's diffusivity sums its couplings to the others by the heat flux, and we gave that sum's delta function a Gaussian's standard deviation of 1.3 meV, which is four spacings of the lower half of the modes. The modes have Bose–Einstein statistics, and the structure is frozen at every temperature. Anharmonicity, the long free paths of sound waves, any electrons' heat and a film's interfaces are left out.", "known_error": "It usually reads low, and it failed its check on films. For about 55 bulk oxide glasses at room temperature, it gave a median 0.8 of the measured value, and 0.65 to 1.1 for eight in ten. About a quarter of those were measured as diffusivities, which we multiplied by our own heat capacities. For 19 oxide and nitride films the median was 0.8 too, but that range was 0.5 to 1.6, and it predicted the changes between one laboratory's films no better than assuming none. In–Zn and In–Ga–Zn oxides read 0.45 to 0.75, and no oxide of Hf or Zr could be checked. Other temperatures are nearly unchecked, and the cold values can be much lower still, as Si₃N₄'s was at 100 K.", "at_300_k_w_per_m_k": 0.762, "along_x_y_and_z_at_300_k_w_per_m_k": [0.77, 0.788, 0.727], "by_temperature_w_per_m_k": {"100 K": 0.357, "150 K": 0.502, "200 K": 0.612, "250 K": 0.697, "300 K": 0.762, "400 K": 0.849, "500 K": 0.902, "600 K": 0.935}}, "dielectric_response": {"method": "Perturbation theory in r²SCAN+rVV10 by our DFT code, on a shifted 2×2×2 mesh, with the ions' part from the harmonic modes at Γ. One soft mode can dominate that part in a cell.", "known_error": "These weren't themselves checked against measurements. In 356 oxide cells both constants were a median 2% above those of a method in VASP, whose static constant erred by about 25% against measured oxides. That one was 1.6 to 1.8 times too high for five of nine films with much La or Zr, and only 0.4 to 0.6 of the four highest measured constants, those of Nb₂O₅, SrTa₂O₆, LaLuO₃ and a bismuth borate.", "electronic_dielectric_constant": 4.53, "static_dielectric_constant": 20.8, "mean_born_charges_e": {"Nb": 5.59, "O": -2.45, "Si": 4.01, "Ta": 6.28, "Ti": 5.16}}, "run_times": ["r²SCAN+rVV10 relaxation, perturbation theory with a field and Allen–Feldman sums in our DFT code (96 atoms): 506 s on 16 vCPUs (AMD EPYC)."]}